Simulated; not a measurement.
{"defect": "a vacancy of Al", "place": "0.8 Å into the Al₀.₂₅Ga₀.₇₅N from interface 1, the Ga face, (0001), of Al₀.₂₅Ga₀.₇₅N under Al₂O₃", "stack": "Al₂O₃ on Al₀.₂₅Ga₀.₇₅N(0001)", "series": ["the Al vacancy in a stack of Al₂O₃ on Al₀.₂₅Ga₀.₇₅N(0001), by its depth at interface 1, the Ga face, (0001), of Al₀.₂₅Ga₀.₇₅N under Al₂O₃"], "model": "The clean cell has 285 atoms and is 11.5 × 11.5 Å in the plane. It repeats 13 Å of Al₀.₂₅Ga₀.₇₅N and 11 Å of amorphous Al₂O₃, with no vacuum. The cell is a periodic stack of 13 Å of Al₀.₂₅Ga₀.₇₅N(0001), at GaN's r²SCAN lattice in the plane, and 11 Å of amorphous Al₂O₃, of about 3.2 g/cm³. The alloy's Al atoms lie at random, while its band edges are those of an ordered crystal. The channel's two faces have 12 N–Al, 10 Ga–O, 4 Al–O, 3 N–H and 1 Ga–H bonds. The film has just enough oxygen to close every shell. The learned potentials NEP89 and PET-MAD melted the film and cooled it over about 110 ps, with restraints that kept the faces' chosen bonds, the layers and a small dipole, and hindered its crystallising. It was chosen from several such quenches for a clean gap and a weak field in the channel, in r²SCAN, as Al₂O₃ on GaN(0001), whose elements were then changed. r²SCAN made and undid 24 defects in it, to let it settle, and relaxed its atoms and its period. A real interface has many local structures, and this is only one model. The disorder of so small a cell leaves a built-in field of about 0.6 V/nm in the film, in HSE06, which shifts its levels with depth. The Al₂O₃ has partly ordered, following the crystal, with its O in five planes, so it is no true glass, though its band edges are taken as the glass's.", "method": "Plane-wave PAW DFT in our DFT code, with waves that fade out about a cutoff of 510 eV and end at 561, the one k-point (¼, ¼, ¼) and 0.01 eV of Gaussian smearing. The meta-GGA r²SCAN and the screened hybrid HSE06 each relaxed all the atoms, at a fixed lattice. The learned potential PET-MAD, which knows no charge, relaxed 128 starts near this site and proposed 32 forms. Rough neutral single points, and then the relaxed states' orbitals, suggested which charges could be stable with the Fermi level between about -0.2 and 5.2 eV on HSE06's scale below. No charge past ±4 was tried, nor past ±2 in a cell that differs from the clean one only by an O atom or an added H. r²SCAN relaxed the likeliest forms, and some that were built by rule, with the charge +4, +3, +2, +1, 0, −1, −2 or −3. In each charge that it held, it also relaxed any new form among the lowest two that another learned potential found from those forms and 32 or more distortions. That search had two rounds, whose starts and forms are counted together, repeats included. The second had more and other distortions, and handed up to twice as many forms to r²SCAN. HSE06 relaxed the lowest of them and further starts, with the charge +4, +3, +2, +1, 0, −1, −2 or −3. Each charge's lowest state was then solved again, in every functional, with a free spin and a search for lower electronic states. A charge counts only if it stays at the defect. Its periodic images are removed by this study's own solution of Komsa and Pasquarello's model, with a Gaussian charge and a fitted dipole between layers of calculated permittivity, lined up at the far atoms. As a check, HSE06 relaxed each state again in a cell of twice the area, without that search. A layer's band edges are calculated apart, in the same functional on a k-mesh, and lined up by the potential at its inner atoms. They are the bulk material's, and lack a thin layer's confinement, though a monolayer's are those of the lone sheet. A crystal's have r²SCAN's shift from spin–orbit coupling, which nothing else has, and a glass's lie in the tails of its bands. No energy has vibrations or temperature.", "known_errors": "Against 10 measured levels of dangling bonds at Si and SiC under SiO₂, HSE06 was 0.58 eV off on average (28% of the gap). That failed our check, as it did no better between like cases than predicting no change. On Si its +1/0 levels were on average 0.31 eV too low (28%), and its 0/−1 levels 0.13 eV too high (12%). On SiC those of a C adatom over a second-layer C, which may not be the measured centre, were 2.01 eV too high (62%). On the hollow site, which was tried afterwards, its +1/0 level was 0.43 eV too low (13%), and its 0/−1 level 0.92 eV too high (28%). Against 46 measured levels of main-group defects in bulk crystals, placed in the middle of such stacks' channels, HSE06 gave a value for 43, and was 0.13 eV off on average (7% of the gap). That missed our marks, but beat predicting no change between like cases. Against 24 measured levels of transition metals placed likewise, HSE06 was 0.18 eV off on average (13% of the gap). That passed our check. Against 9 measured levels in insulators, which are less surely assigned, HSE06 gave a value for 7, and was 0.54 eV off on average (8% of the insulator's calculated gap), mostly too low. That missed our marks, but beat predicting no change between like cases. Against 36 measured valence offsets at insulators, HSE06 was 0.73 eV off on average (36% of their size), mostly too low. That missed our marks, but beat predicting no change between like cases. HSE06's isotropic hyperfine couplings were a median of 22% from 9 measured ones. That missed our marks, but beat predicting no change between like cases. This stack's HSE06 barrier for holes from Al₀.₂₅Ga₀.₇₅N into amorphous Al₂O₃, at its (0001) face, is 0.77 eV (77%) under the median of 2 laboratories' measurements. This stack's HSE06 barrier for electrons from Al₀.₂₅Ga₀.₇₅N into amorphous Al₂O₃, at its (0001) face, is 0.64 eV (30%) under one laboratory's measurement. A 4×4 k-mesh moved r²SCAN's formation energies of seven defects by up to 0.03 eV (about 1%) in a stack on Si that is 12 Å wide, and a Si vacancy's by 0.18 eV (about 5%) in one of 11 Å. The search for forms had one round unless the method says two, and it can miss a lower one, above all in a glass. After one round, a harder search put some charge over 0.1 eV lower in r²SCAN in 18 of 70 random defects, by 0.55 eV on average (19% of those formation energies) and up to 1.3. After two, a third round did so in 8 of 50 others, by 0.47 eV on average (23% of those formation energies) and up to 1.0. A state with fewer than two unpaired electrons had our DFT code's light search for lower electronic states, and its standard one lowered none of 180 such states. In 139 defects, VASP's r²SCAN levels on the same structures differed by 0.02 eV on average (0.8% of the first layer's HSE06 gap).", "notes": ["In HSE06's charge +4 and +3 a neighbouring N has moved into the vacant site and left its own, which makes another defect. So a level between such a charge and another joins two different defects.", "In HSE06 these atoms have left their sites in the clean stack, by up to 2.5 Å: in charge +4 and +3, O225; in charge +2 and +1, N125 and O225. The energies and levels of such a charge include that rearrangement.", "In charge +2 the atoms ended in different forms in HSE06 and r²SCAN, so part of their difference is one of structure.", "A cell of twice the area moves HSE06's energy of charge +4 by +0.44 eV, +3 by +0.37 eV, +2 by +0.58 eV and +1 by +0.42 eV, so the values aren't converged to better than that.", "HSE06's charge 0 has opposed spins, and is a broken-symmetry state."], "conventions": "Edges, levels and orbitals count from each functional's own valence edge of Al₀.₂₅Ga₀.₇₅N, where that layer comes nearest to the defect. A formation energy has the Fermi level there, and exchanges atoms with fcc Al. A solid element has its r²SCAN structure, a dense k-mesh, and no spin unless it's Cr, Mn, Fe, Co or Ni. A hybrid's energy for a metal is a doubtful zero, as the program often warned there of an unstable state, and its search lowered Co and Ni by 0.1 to 0.3 eV an atom. Atoms keep their numbers in the clean stack. The near atoms' places count from the defect's centre, with z across the layers. Each is at its periodic image nearest that, so a bond may cross the cell's edge. An IAO charge is an atom's charge in our DFT code's intrinsic atomic orbitals. A distortion includes any shift of whole layers against each other, which so small a cell can exaggerate.", "the_site_in_the_clean_stack_in_HSE06": {"atoms": [{"atom": "Al143", "bonds_angstrom": ["O 1.807", "N 1.892", "N 1.907", "N 1.911"], "bond_angles_degrees": [103.3, 107.7, 108.2, 110.0, 111.7, 115.8], "iao_charge": 1.15}], "distances_between_its_neighbours_angstrom": [2.91, 3.06, 3.07, 3.09, 3.11, 3.15]}, "band_edges_eV": {"HSE06": {"Al₀.₂₅Ga₀.₇₅N": {"valence": 0.0, "conduction": 3.71}, "amorphous Al₂O₃": {"valence": -0.22, "conduction": 5.21}}, "HISS": {"Al₀.₂₅Ga₀.₇₅N": {"valence": 0.0, "conduction": 4.6}, "amorphous Al₂O₃": {"valence": -0.44, "conduction": 6.06}}, "TASK": {"Al₀.₂₅Ga₀.₇₅N": {"valence": 0.0, "conduction": 3.67}, "amorphous Al₂O₃": {"valence": -0.07, "conduction": 6.04}}, "r²SCAN": {"Al₀.₂₅Ga₀.₇₅N": {"valence": 0.0, "conduction": 2.89}, "amorphous Al₂O₃": {"valence": 0.03, "conduction": 4.41}}, "G₀W₀ from HSE06, in the bulk crystal, on HSE06's scale, with no like correction to the defect's levels": {"known_error": "G₀W₀'s edges aren't shown to be better than the hybrids'. It has no vertex terms or vibrations, its gap of Si is 1.41 eV, or 26% over the 1.12 measured at room temperature, and a start from r²SCAN made seven crystals' gaps 6 to 15% narrower.", "Al₀.₂₅Ga₀.₇₅N": {"valence": -0.83, "conduction": 3.65}}}, "lowest held charges as the Fermi level rises through the gap of Al₀.₂₅Ga₀.₇₅N": {"HSE06": ["+4", "+3", "+2", "+1", "−1", "−2", "−3"], "HISS": ["+4", "+3", "+2", "+1", "−1", "−2", "−3"], "TASK": ["+3", "+2", "+1", "−2", "−3"], "r²SCAN": ["+3", "+2", "−1", "−2", "−3"]}, "charge_transition_levels": [{"charges": "+4/+3", "eV": {"HSE06": 0.27, "HISS": 0.84, "TASK": -0.37, "r²SCAN": -0.35}, "against Al₀.₂₅Ga₀.₇₅N": {"in the gap": ["HSE06", "HISS"], "under the valence edge": ["TASK", "r²SCAN"]}, "in_HSE06": {"both_charges_can_be_the_lowest": true, "mass_weighted_distortion_angstrom_root_u": 2.2, "from the edges of Al₀.₂₅Ga₀.₇₅N, eV": {"over_valence": 0.27, "under_conduction": 3.45}, "from the edges of amorphous Al₂O₃, eV": {"over_valence": 0.49, "under_conduction": 4.94}, "at the fixed atoms of charge +4": {"vertical_level_eV": 1.1, "relaxation_energy_eV": 0.83}, "at the fixed atoms of charge +3": {"vertical_level_eV": -0.55, "relaxation_energy_eV": 0.82}, "eV in a cell of twice the area": 0.2}}, {"charges": "+3/+2", "eV": {"HSE06": 1.45, "HISS": 1.64, "TASK": 1.1, "r²SCAN": 0.95}, "against Al₀.₂₅Ga₀.₇₅N": {"in the gap": ["HSE06", "HISS", "TASK", "r²SCAN"]}, "in_HSE06": {"both_charges_can_be_the_lowest": true, "mass_weighted_distortion_angstrom_root_u": 12.8, "note": "The two charges differ in their bonds, so the distortion and any relaxation energy include that rebonding, which may have a barrier.", "from the edges of Al₀.₂₅Ga₀.₇₅N, eV": {"over_valence": 1.45, "under_conduction": 2.26}, "from the edges of amorphous Al₂O₃, eV": {"over_valence": 1.68, "under_conduction": 3.76}, "at the fixed atoms of charge +3": {"vertical_level_eV": 3.03, "relaxation_energy_eV": 1.58}, "at the fixed atoms of charge +2": {"vertical_level_eV": -0.3, "relaxation_energy_eV": 1.75}, "eV in a cell of twice the area": 1.65}}, {"charges": "+2/+1", "eV": {"HSE06": 1.71, "HISS": 2.04, "TASK": 1.24, "r²SCAN": 1.13}, "against Al₀.₂₅Ga₀.₇₅N": {"in the gap": ["HSE06", "HISS", "TASK", "r²SCAN"]}, "in_HSE06": {"both_charges_can_be_the_lowest": true, "mass_weighted_distortion_angstrom_root_u": 2.3, "from the edges of Al₀.₂₅Ga₀.₇₅N, eV": {"over_valence": 1.71, "under_conduction": 2.0}, "from the edges of amorphous Al₂O₃, eV": {"over_valence": 1.94, "under_conduction": 3.5}, "at the fixed atoms of charge +2": {"vertical_level_eV": 3.3, "relaxation_energy_eV": 1.58}, "at the fixed atoms of charge +1": {"vertical_level_eV": 0.46, "relaxation_energy_eV": 1.26}, "eV in a cell of twice the area": 1.56}}, {"charges": "+2/−1", "eV": {"HSE06": 1.8, "HISS": 2.13, "TASK": 1.32, "r²SCAN": 1.13}, "against Al₀.₂₅Ga₀.₇₅N": {"in the gap": ["HSE06", "HISS", "TASK", "r²SCAN"]}}, {"charges": "+1/0", "eV": {"HSE06": 2.55, "HISS": 2.68, "TASK": 2.14, "r²SCAN": 1.69}, "against Al₀.₂₅Ga₀.₇₅N": {"in the gap": ["HSE06", "HISS", "TASK", "r²SCAN"]}, "in_HSE06": {"both_charges_can_be_the_lowest": false, "mass_weighted_distortion_angstrom_root_u": 18.7, "note": "The two charges differ in their bonds, so the distortion and any relaxation energy include that rebonding, which may have a barrier.", "from the edges of Al₀.₂₅Ga₀.₇₅N, eV": {"over_valence": 2.55, "under_conduction": 1.17}, "from the edges of amorphous Al₂O₃, eV": {"over_valence": 2.77, "under_conduction": 2.67}, "eV in a cell of twice the area": 2.19}}, {"charges": "+1/−1", "eV": {"HSE06": 1.84, "HISS": 2.18, "TASK": 1.35, "r²SCAN": 1.13}, "against Al₀.₂₅Ga₀.₇₅N": {"in the gap": ["HSE06", "HISS", "TASK", "r²SCAN"]}, "in_HSE06": {"both_charges_can_be_the_lowest": true, "mass_weighted_distortion_angstrom_root_u": 18.6, "note": "The two charges differ in their bonds, so the distortion and any relaxation energy include that rebonding, which may have a barrier.", "from the edges of Al₀.₂₅Ga₀.₇₅N, eV": {"over_valence": 1.84, "under_conduction": 1.87}, "from the edges of amorphous Al₂O₃, eV": {"over_valence": 2.07, "under_conduction": 3.37}, "eV in a cell of twice the area": 1.69}}, {"charges": "0/−1", "eV": {"HSE06": 1.14, "HISS": 1.67, "TASK": 0.57, "r²SCAN": 0.56}, "against Al₀.₂₅Ga₀.₇₅N": {"in the gap": ["HSE06", "HISS", "TASK", "r²SCAN"]}, "in_HSE06": {"both_charges_can_be_the_lowest": false, "mass_weighted_distortion_angstrom_root_u": 2.3, "from the edges of Al₀.₂₅Ga₀.₇₅N, eV": {"over_valence": 1.14, "under_conduction": 2.57}, "from the edges of amorphous Al₂O₃, eV": {"over_valence": 1.37, "under_conduction": 4.07}, "at the fixed atoms of charge 0": {"vertical_level_eV": 1.82, "relaxation_energy_eV": 0.68}, "at the fixed atoms of charge −1": {"vertical_level_eV": 0.37, "relaxation_energy_eV": 0.77}, "eV in a cell of twice the area": 1.19}}, {"charges": "−1/−2", "eV": {"HSE06": 1.86, "HISS": 2.38, "TASK": 1.3, "r²SCAN": 1.34}, "against Al₀.₂₅Ga₀.₇₅N": {"in the gap": ["HSE06", "HISS", "TASK", "r²SCAN"]}, "in_HSE06": {"both_charges_can_be_the_lowest": true, "mass_weighted_distortion_angstrom_root_u": 2.0, "from the edges of Al₀.₂₅Ga₀.₇₅N, eV": {"over_valence": 1.86, "under_conduction": 1.86}, "from the edges of amorphous Al₂O₃, eV": {"over_valence": 2.08, "under_conduction": 3.36}, "at the fixed atoms of charge −1": {"vertical_level_eV": 2.56, "relaxation_energy_eV": 0.71}, "at the fixed atoms of charge −2": {"vertical_level_eV": 1.18, "relaxation_energy_eV": 0.67}, "eV in a cell of twice the area": 1.89}}, {"charges": "−2/−3", "eV": {"HSE06": 2.38, "HISS": 2.9, "TASK": 1.88, "r²SCAN": 1.9}, "against Al₀.₂₅Ga₀.₇₅N": {"in the gap": ["HSE06", "HISS", "TASK", "r²SCAN"]}, "in_HSE06": {"both_charges_can_be_the_lowest": true, "mass_weighted_distortion_angstrom_root_u": 1.6, "from the edges of Al₀.₂₅Ga₀.₇₅N, eV": {"over_valence": 2.38, "under_conduction": 1.33}, "from the edges of amorphous Al₂O₃, eV": {"over_valence": 2.61, "under_conduction": 2.83}, "at the fixed atoms of charge −2": {"vertical_level_eV": 3.23, "relaxation_energy_eV": 0.84}, "at the fixed atoms of charge −3": {"vertical_level_eV": 1.72, "relaxation_energy_eV": 0.66}, "eV in a cell of twice the area": 2.28}}], "U = E(q+1) + E(q−1) − 2E(q), in eV, by q": {"+3": {"HSE06": 1.18, "HISS": 0.8, "TASK": 1.47, "r²SCAN": 1.3}, "+2": {"HSE06": 0.26, "HISS": 0.4, "TASK": 0.14, "r²SCAN": 0.18}, "+1": {"HSE06": 0.83, "HISS": 0.64, "TASK": 0.9, "r²SCAN": 0.56}, "0": {"HSE06": -1.4, "HISS": -1.01, "TASK": -1.57, "r²SCAN": -1.13}, "−1": {"HSE06": 0.72, "HISS": 0.71, "TASK": 0.73, "r²SCAN": 0.78}, "−2": {"HSE06": 0.52, "HISS": 0.52, "TASK": 0.58, "r²SCAN": 0.56}}, "charge_states": [{"charge": "+4", "formation_energy_eV": {"HSE06": 3.55, "HISS": 2.35, "r²SCAN": 6.03}, "in_HSE06": {"net_spin_moment_mu_B": 1, "atoms": [{"atom": "O158", "bonds_angstrom": {"Al228": 1.765, "Al230": 1.771, "Al213": 2.043}, "bond_angles_degrees": [90.9, 104.3, 130.0], "iao_charge": -0.91, "iao_charge_in_the_clean_stack": -0.87}, {"atom": "N125", "bonds_angstrom": {"N122": 1.095}, "iao_charge": 0.21, "iao_charge_in_the_clean_stack": -0.91}, {"atom": "N122", "bonds_angstrom": {"N125": 1.095}, "iao_charge": 0.0, "iao_charge_in_the_clean_stack": -0.91}, {"atom": "N129", "bonds_angstrom": {"Al147": 1.89, "Al114": 1.892, "Ga142": 1.922}, "bond_angles_degrees": [115.0, 115.1, 120.3], "iao_charge": -0.68, "iao_charge_in_the_clean_stack": -1.02}, {"atom": "Ga107", "bonds_angstrom": {"N95": 1.87, "N92": 1.88, "N98": 1.885}, "bond_angles_degrees": [118.5, 119.6, 120.7], "iao_charge": 0.88, "iao_charge_in_the_clean_stack": 0.85}, {"atom": "Ga110", "bonds_angstrom": {"N94": 1.917, "N91": 1.918, "N98": 1.97, "O151": 2.063}, "bond_angles_degrees": [104.3, 105.6, 107.5, 108.8, 113.7, 117.2], "iao_charge": 0.93, "iao_charge_in_the_clean_stack": 0.85}, {"atom": "Ga137", "bonds_angstrom": {"O152": 1.811, "N123": 1.868, "N121": 1.89}, "bond_angles_degrees": [109.8, 118.9, 122.7], "iao_charge": 0.97, "iao_charge_in_the_clean_stack": 0.92}, {"atom": "Ga140", "bonds_angstrom": {"O155": 1.829, "N127": 1.864, "N126": 1.87}, "bond_angles_degrees": [106.2, 118.4, 135.3], "iao_charge": 0.99, "iao_charge_in_the_clean_stack": 0.94}], "distances_across_the_defect_angstrom": {"N125–N122": 1.09, "O158–N125": 2.48, "N125–N129": 2.5, "O158–N122": 2.93, "N122–N129": 3.29, "O158–N129": 4.24}, "new_bonds_angstrom": {"Ga110–O151": 2.06, "N122–N125": 1.09, "Ga136–O225": 2.09, "Ga139–O151": 1.92, "O158–Al213": 2.04, "O212–Al252": 1.85}, "broken_bonds_angstrom": {"Ga107–N122": 2.74, "Ga110–N125": 3.37, "N122–Ga137": 2.39, "N122–Ga140": 2.67, "N125–Ga136": 3.39, "N125–Ga139": 3.78, "O151–Al230": 3.97, "O151–Al275": 4.08, "O212–Al231": 3.02, "O225–Al252": 3.89}, "largest_move_of_a_host_atom_angstrom": {"within 5 Å": 2.59, "beyond": 0.72}, "hirshfeld_spins": {"N129": 0.73}, "hyperfine_couplings_MHz": [{"atom": "Ga142", "isotope": "Ga-69", "isotropic": -114.4, "principal_values": [-116.6, -115.6, -110.9]}, {"atom": "N129", "isotope": "N-14", "isotropic": 28.3, "principal_values": [-10.8, -10.2, 105.8]}, {"atom": "Al147", "isotope": "Al-27", "isotropic": -32.2, "principal_values": [-33.5, -33.0, -30.0]}, {"atom": "Al114", "isotope": "Al-27", "isotropic": -28.3, "principal_values": [-30.6, -29.6, -24.8]}], "localised_orbitals": [{"eV": 0.83, "spin": "down", "filling": 0.0, "share_on_the_near_atoms": 0.84, "largest_shares": {"N129": 0.55, "N125": 0.11, "N122": 0.09}}, {"eV": 2.05, "spin": "up", "filling": 0.0, "share_on_the_near_atoms": 0.73, "largest_shares": {"N125": 0.37, "N122": 0.29, "Ga137": 0.09}}, {"eV": 2.32, "spin": "down", "filling": 0.0, "share_on_the_near_atoms": 0.74, "largest_shares": {"N125": 0.3, "N122": 0.22, "N129": 0.14, "Ga137": 0.08}}], "included_correction_for_periodic_images_eV": 1.53, "near_atoms_angstrom": {"N125": [0.19, 0.52, -0.03], "N122": [0.15, 1.55, -0.4], "O151": [-2.06, -0.53, -0.51], "N129": [1.57, -1.38, -0.88], "O158": [0.07, 0.8, 2.43], "Ga142": [0.93, -3.01, -0.11], "Ga110": [-1.82, -0.47, -2.56], "Al147": [3.11, -0.65, -0.05], "N98": [-0.02, 0.0, -3.24], "O162": [2.73, -0.6, 1.67], "Ga139": [-2.29, -2.33, 0.1], "Al114": [1.33, -1.23, -2.75], "Ga136": [-3.17, 0.87, 0.21], "Al228": [1.66, 0.16, 2.86], "Ga140": [2.56, 2.56, 0.15], "Al230": [-1.49, 0.61, 3.25], "Ga107": [0.4, 1.84, -3.11], "Ga137": [-1.18, 3.47, 0.11], "N126": [3.46, 1.11, -0.63], "O155": [1.67, 2.84, 1.72], "N121": [-2.72, 2.62, -0.59], "Al213": [0.15, 2.76, 2.97], "O152": [-1.21, 3.38, 1.92], "N94": [-2.22, -2.23, -3.18], "N91": [-3.06, 0.87, -3.15], "N92": [-0.95, 3.14, -3.17], "N95": [2.19, 2.35, -3.27], "N127": [2.59, 4.2, -0.74], "N123": [-0.37, 4.93, -0.72]}}, "change of HSE06's formation energy in a cell of twice the area, eV": 0.44, "higher_forms_without_the_electronic_search": {"r²SCAN": [{"eV_higher": 0.32, "net_spin_moment_mu_B": 1, "new_bonds_angstrom": {"N69–Al114": 2.18, "Ga110–O151": 2.06, "N125–N129": 1.1, "Ga136–O225": 2.1, "Ga139–O151": 1.92, "O158–Al213": 1.89, "O212–Al252": 1.9, "Al214–O238": 1.91}, "broken_bonds_angstrom": {"Ga110–N125": 3.21, "Al114–N129": 2.98, "N125–Ga136": 3.71, "N125–Ga139": 3.4, "N129–Ga142": 2.39, "N129–Al147": 2.49, "O151–Al230": 3.92, "O151–Al275": 4.08, "O212–Al231": 3.0, "Al213–O238": 2.92, "O225–Al252": 3.88}}, {"eV_higher": 0.38, "net_spin_moment_mu_B": 1, "new_bonds_angstrom": {"N69–Al114": 2.21, "Ga110–O151": 2.04, "N125–N129": 1.1, "Ga136–O225": 2.1, "Ga139–O151": 1.94, "O158–Al213": 1.89, "O212–Al252": 1.9, "Al214–O238": 1.9}, "broken_bonds_angstrom": {"Ga110–N125": 3.45, "Al114–N129": 2.75, "N125–Ga136": 3.94, "N125–Ga139": 3.0, "N129–Ga142": 2.84, "N129–Al147": 2.43, "O151–Al230": 3.91, "O151–Al275": 4.1, "O212–Al231": 2.99, "Al213–O238": 2.92, "O225–Al252": 3.88}}, {"eV_higher": 0.99, "net_spin_moment_mu_B": 1, "new_bonds_angstrom": {"N122–N125": 1.1, "Ga136–O225": 1.98, "Ga139–O151": 1.93, "O158–Al213": 2.03, "Al173–O243": 2.13, "Al192–O263": 2.18, "O212–Al252": 1.89, "O217–Al276": 2.03}, "broken_bonds_angstrom": {"Ga107–N122": 2.63, "Ga110–N125": 3.64, "N122–Ga137": 2.41, "N122–Ga140": 2.77, "N125–Ga136": 3.48, "N125–Ga139": 3.8, "O151–Al275": 3.12, "Al203–O237": 2.41, "O212–Al230": 2.99, "O225–Al252": 3.77}}, {"eV_higher": 1.02, "net_spin_moment_mu_B": 1, "new_bonds_angstrom": {"N69–Al114": 2.12, "N125–N129": 1.1, "Ga136–O225": 1.99, "Ga139–O151": 1.91, "O158–Al213": 1.87, "O212–Al252": 1.94, "Al214–O238": 1.87}, "broken_bonds_angstrom": {"Ga110–N125": 3.18, "Al114–N129": 2.95, "N125–Ga136": 3.94, "N125–Ga139": 3.37, "N129–Ga142": 2.69, "O151–Al275": 3.16, "Al203–O237": 2.51, "O212–Al230": 3.11, "Al213–O238": 3.02, "O225–Al252": 3.78}}]}}, {"charge": "+3", "formation_energy_eV": {"HSE06": 3.82, "HISS": 3.19, "r²SCAN": 5.68}, "in_HSE06": {"net_spin_moment_mu_B": 0, "atoms": [{"atom": "O158", "bonds_angstrom": {"Al228": 1.765, "Al230": 1.77, "Al213": 2.001}, "bond_angles_degrees": [91.9, 105.7, 131.1], "iao_charge": -0.9, "iao_charge_in_the_clean_stack": -0.87}, {"atom": "N125", "bonds_angstrom": {"N122": 1.112}, "iao_charge": 0.21, "iao_charge_in_the_clean_stack": -0.91}, {"atom": "N122", "bonds_angstrom": {"N125": 1.112}, "iao_charge": -0.1, "iao_charge_in_the_clean_stack": -0.91}, {"atom": "N129", "bonds_angstrom": {"Al114": 1.813, "Al147": 1.822, "Ga142": 1.864}, "bond_angles_degrees": [111.4, 111.9, 117.0], "iao_charge": -1.01, "iao_charge_in_the_clean_stack": -1.02}, {"atom": "Ga107", "bonds_angstrom": {"N95": 1.876, "N98": 1.88, "N92": 1.889}, "bond_angles_degrees": [118.1, 118.2, 120.0], "iao_charge": 0.87, "iao_charge_in_the_clean_stack": 0.85}, {"atom": "Ga110", "bonds_angstrom": {"N94": 1.922, "N91": 1.928, "N98": 1.966, "O151": 2.045}, "bond_angles_degrees": [103.4, 104.9, 107.8, 108.6, 113.0, 119.3], "iao_charge": 0.93, "iao_charge_in_the_clean_stack": 0.85}, {"atom": "Ga137", "bonds_angstrom": {"O152": 1.818, "N123": 1.873, "N121": 1.893}, "bond_angles_degrees": [109.6, 117.5, 121.7], "iao_charge": 0.97, "iao_charge_in_the_clean_stack": 0.92}, {"atom": "Ga140", "bonds_angstrom": {"O155": 1.833, "N126": 1.865, "N127": 1.867}, "bond_angles_degrees": [105.1, 118.8, 134.8], "iao_charge": 0.98, "iao_charge_in_the_clean_stack": 0.94}], "distances_across_the_defect_angstrom": {"N125–N122": 1.11, "N125–N129": 2.39, "O158–N125": 2.5, "O158–N122": 3.06, "N122–N129": 3.07, "O158–N129": 4.12}, "new_bonds_angstrom": {"Ga110–O151": 2.04, "N122–N125": 1.11, "Ga136–O225": 2.12, "Ga139–O151": 1.92, "O158–Al213": 2.0, "O212–Al252": 1.84}, "broken_bonds_angstrom": {"Ga107–N122": 2.53, "Ga110–N125": 3.34, "N122–Ga137": 2.41, "N122–Ga140": 2.52, "N125–Ga136": 3.32, "N125–Ga139": 3.77, "O151–Al230": 4.0, "O151–Al275": 4.08, "O212–Al231": 3.02, "O225–Al252": 3.87}, "largest_move_of_a_host_atom_angstrom": {"within 5 Å": 2.61, "beyond": 0.71}, "localised_orbitals": [{"eV": -0.33, "spin": "both", "filling": 1.0, "share_on_the_near_atoms": 0.77, "largest_shares": {"N129": 0.55}}, {"eV": 2.62, "spin": "both", "filling": 0.0, "share_on_the_near_atoms": 0.83, "largest_shares": {"N125": 0.33, "N122": 0.21, "Ga137": 0.12, "N129": 0.07}}, {"eV": 2.79, "spin": "both", "filling": 0.0, "share_on_the_near_atoms": 0.86, "largest_shares": {"N125": 0.38, "N122": 0.29, "Ga140": 0.07}}], "included_correction_for_periodic_images_eV": 0.81, "near_atoms_angstrom": {"N125": [0.11, 0.56, -0.03], "N122": [0.24, 1.55, -0.51], "N129": [1.45, -1.25, -0.84], "O151": [-2.1, -0.54, -0.54], "O158": [0.09, 0.82, 2.45], "Ga142": [0.94, -2.9, -0.13], "Al147": [3.01, -0.68, -0.1], "Ga110": [-1.81, -0.47, -2.56], "Al114": [1.33, -1.22, -2.64], "N98": [-0.03, 0.0, -3.25], "Ga139": [-2.29, -2.34, 0.08], "O162": [2.77, -0.6, 1.67], "Al228": [1.68, 0.16, 2.84], "Ga136": [-3.18, 0.87, 0.19], "Ga140": [2.49, 2.53, 0.1], "Ga107": [0.4, 1.82, -3.02], "Ga137": [-1.16, 3.42, 0.1], "Al230": [-1.48, 0.61, 3.25], "N126": [3.45, 1.11, -0.64], "O155": [1.68, 2.84, 1.71], "N121": [-2.73, 2.62, -0.6], "Al213": [0.16, 2.75, 2.96], "O152": [-1.2, 3.37, 1.91], "N94": [-2.23, -2.24, -3.18], "N91": [-3.07, 0.86, -3.15], "N92": [-0.95, 3.13, -3.17], "N95": [2.18, 2.35, -3.27], "N127": [2.57, 4.2, -0.74], "N123": [-0.38, 4.92, -0.71]}}, "change of HSE06's formation energy in a cell of twice the area, eV": 0.37, "higher_forms_without_the_electronic_search": {"r²SCAN": [{"eV_higher": 0.25, "net_spin_moment_mu_B": 0, "new_bonds_angstrom": {"N69–Al114": 2.24, "Ga110–O151": 2.02, "N125–N129": 1.12, "N125–Al147": 2.11, "Ga136–O225": 2.15, "Ga139–O151": 1.91, "O158–Al213": 1.88, "O212–Al252": 1.89, "Al214–O238": 1.9}, "broken_bonds_angstrom": {"Ga110–N125": 3.8, "Al114–N129": 3.39, "N125–Ga136": 4.86, "N125–Ga139": 3.91, "N129–Ga142": 3.02, "N129–Al147": 2.97, "O151–Al230": 3.96, "O151–Al275": 4.08, "Al203–O237": 2.35, "O212–Al231": 3.0, "Al213–O238": 2.99, "O225–Al252": 3.86}}, {"eV_higher": 0.32, "net_spin_moment_mu_B": 0, "new_bonds_angstrom": {"Ga110–O151": 2.05, "N125–N129": 1.13, "Ga136–O225": 2.15, "Ga139–O151": 1.92, "O158–Al213": 1.87, "O212–Al252": 1.88, "Al214–O238": 1.9}, "broken_bonds_angstrom": {"Ga110–N125": 3.36, "N125–Ga136": 3.85, "N125–Ga139": 3.42, "N129–Ga142": 2.55, "N129–Al147": 2.67, "O151–Al230": 3.93, "O151–Al275": 4.09, "Al203–O237": 2.32, "O212–Al231": 3.0, "Al213–O238": 2.96, "O225–Al252": 3.86}}, {"eV_higher": 0.79, "net_spin_moment_mu_B": 0, "new_bonds_angstrom": {"N69–Al114": 2.19, "N125–N129": 1.12, "Ga136–O225": 2.01, "Ga139–O151": 1.91, "O158–Al213": 1.86, "O212–Al252": 1.93, "Al214–O238": 1.87}, "broken_bonds_angstrom": {"Ga110–N125": 3.17, "Al114–N129": 2.93, "N125–Ga136": 3.92, "N125–Ga139": 3.41, "N129–Ga142": 2.54, "O151–Al275": 3.13, "Al203–O237": 2.53, "O212–Al230": 3.14, "Al213–O238": 3.05, "O225–Al252": 3.76}}, {"eV_higher": 0.88, "net_spin_moment_mu_B": 0, "new_bonds_angstrom": {"N122–N125": 1.13, "Ga136–O225": 1.99, "Ga139–O151": 1.93, "O158–Al213": 2.03, "Al173–O243": 2.15, "Al192–O263": 2.2, "O212–Al252": 1.89, "O217–Al276": 2.06}, "broken_bonds_angstrom": {"Ga107–N122": 2.71, "Ga110–N125": 3.16, "N122–Ga137": 2.41, "N125–Ga136": 3.39, "N125–Ga139": 3.81, "O151–Al275": 3.06, "Al203–O237": 2.43, "O212–Al230": 3.0, "O225–Al252": 3.75}}, {"eV_higher": 3.22, "net_spin_moment_mu_B": 0, "new_bonds_angstrom": {"N122–N125": 1.26, "N122–N129": 1.44, "O158–Al213": 2.03, "Al173–O243": 2.29}, "broken_bonds_angstrom": {"Ga107–N122": 3.21, "Ga110–N125": 2.59, "N122–Ga137": 3.86, "N122–Ga140": 3.93, "Al173–O263": 2.53}}]}}, {"charge": "+2", "formation_energy_eV": {"HSE06": 5.27, "HISS": 4.83, "r²SCAN": 6.63}, "in_HSE06": {"net_spin_moment_mu_B": 1, "atoms": [{"atom": "O158", "bonds_angstrom": {"Al228": 1.78, "Al230": 1.792, "Al213": 1.854}, "bond_angles_degrees": [90.2, 105.2, 128.5], "iao_charge": -0.9, "iao_charge_in_the_clean_stack": -0.87}, {"atom": "N125", "bonds_angstrom": {"N129": 1.178, "Ga142": 2.303}, "bond_angles_degrees": [93.3], "iao_charge": 0.0, "iao_charge_in_the_clean_stack": -0.91}, {"atom": "N122", "bonds_angstrom": {"Ga140": 1.853, "Ga137": 1.856, "Ga107": 1.885}, "bond_angles_degrees": [108.3, 108.6, 111.0], "iao_charge": -0.93, "iao_charge_in_the_clean_stack": -0.91}, {"atom": "N129", "bonds_angstrom": {"N125": 1.178, "Al147": 2.016, "Al114": 2.033}, "bond_angles_degrees": [116.8, 120.5, 122.5], "iao_charge": -0.23, "iao_charge_in_the_clean_stack": -1.02}, {"atom": "Ga110", "bonds_angstrom": {"N91": 1.933, "N94": 1.938, "N98": 1.955, "O151": 2.026}, "bond_angles_degrees": [103.4, 104.0, 108.1, 108.4, 111.8, 120.9], "iao_charge": 0.94, "iao_charge_in_the_clean_stack": 0.85}, {"atom": "Ga136", "bonds_angstrom": {"O151": 1.896, "N135": 1.931, "N121": 1.937, "O225": 2.199}, "bond_angles_degrees": [98.7, 106.8, 107.8, 113.6, 113.6, 115.5], "iao_charge": 1.02, "iao_charge_in_the_clean_stack": 0.94}, {"atom": "Ga139", "bonds_angstrom": {"O151": 1.913, "N134": 1.92, "N124": 1.931, "O154": 1.954}, "bond_angles_degrees": [101.7, 105.3, 108.8, 109.5, 112.4, 119.0], "iao_charge": 1.02, "iao_charge_in_the_clean_stack": 0.94}, {"atom": "Ga142", "bonds_angstrom": {"O157": 1.778, "N128": 1.873, "N124": 1.878, "N125": 2.303}, "bond_angles_degrees": [85.8, 93.6, 107.5, 118.2, 119.6, 127.5], "iao_charge": 0.97, "iao_charge_in_the_clean_stack": 0.93}], "distances_across_the_defect_angstrom": {"N125–N129": 1.18, "O158–N125": 3.08, "N125–N122": 3.09, "N122–N129": 3.17, "O158–N122": 3.24, "O158–N129": 3.87}, "new_bonds_angstrom": {"Ga110–O151": 2.03, "N125–N129": 1.18, "N125–Ga142": 2.3, "Ga136–O225": 2.2, "Ga139–O151": 1.91, "O158–Al213": 1.85, "O212–Al252": 1.88, "Al214–O238": 1.89}, "broken_bonds_angstrom": {"Ga110–N125": 3.41, "N125–Ga136": 4.22, "N125–Ga139": 3.11, "N129–Ga142": 2.65, "O151–Al230": 3.93, "O151–Al275": 4.09, "Al203–O237": 2.43, "O212–Al231": 3.02, "Al213–O238": 3.05, "O225–Al252": 3.82}, "largest_move_of_a_host_atom_angstrom": {"within 5 Å": 2.62, "beyond": 0.79}, "hirshfeld_spins": {"N125": 0.59, "N129": 0.22}, "hyperfine_couplings_MHz": [{"atom": "Al147", "isotope": "Al-27", "isotropic": 87.5, "principal_values": [77.1, 77.3, 108.0]}, {"atom": "N125", "isotope": "N-14", "isotropic": 22.8, "principal_values": [-17.1, -12.1, 97.6]}, {"atom": "Al114", "isotope": "Al-27", "isotropic": 73.8, "principal_values": [64.7, 64.8, 92.0]}, {"atom": "N129", "isotope": "N-14", "isotropic": -5.8, "principal_values": [-21.9, -15.0, 19.4]}], "localised_orbitals": [{"eV": -0.07, "spin": "up", "filling": 1.0, "share_on_the_near_atoms": 0.83, "largest_shares": {"N125": 0.3, "N122": 0.2, "N129": 0.19}}, {"eV": -0.03, "spin": "down", "filling": 1.0, "share_on_the_near_atoms": 0.76, "largest_shares": {"N122": 0.62}}, {"eV": -0.01, "spin": "up", "filling": 1.0, "share_on_the_near_atoms": 0.78, "largest_shares": {"N122": 0.42, "N125": 0.14, "N129": 0.09}}, {"eV": 2.67, "spin": "up", "filling": 0.0, "share_on_the_near_atoms": 0.88, "largest_shares": {"N129": 0.39, "N125": 0.38}}, {"eV": 2.95, "spin": "down", "filling": 0.0, "share_on_the_near_atoms": 0.87, "largest_shares": {"N125": 0.39, "N129": 0.36}}, {"eV": 3.37, "spin": "down", "filling": 0.0, "share_on_the_near_atoms": 0.87, "largest_shares": {"N125": 0.49, "N129": 0.19}}], "included_correction_for_periodic_images_eV": 0.36, "near_atoms_angstrom": {"N125": [0.52, -1.13, -0.16], "N129": [1.45, -1.05, -0.88], "N122": [0.34, 1.91, -0.67], "O151": [-2.14, -0.56, -0.55], "O158": [0.06, 0.65, 2.31], "Ga140": [2.02, 2.42, -0.07], "Ga110": [-1.81, -0.45, -2.55], "Ga107": [0.36, 1.85, -2.55], "N98": [-0.06, 0.04, -3.26], "O162": [2.72, -0.72, 1.65], "Al228": [1.67, 0.08, 2.82], "Al147": [3.22, -0.59, -0.02], "Ga137": [-0.94, 3.15, -0.15], "Ga136": [-3.18, 0.88, 0.09], "Ga139": [-2.33, -2.35, 0.09], "Al114": [1.29, -1.18, -2.9], "Ga142": [0.76, -3.4, 0.11], "Al230": [-1.5, 0.51, 3.18], "Al213": [0.07, 2.48, 2.61], "N124": [-0.97, -3.53, -0.6], "N121": [-2.76, 2.62, -0.66], "O225": [-3.06, 0.82, 2.29], "O157": [1.23, -3.27, 1.82], "O154": [-2.35, -2.67, 2.02], "N94": [-2.24, -2.23, -3.17], "N91": [-3.1, 0.85, -3.16], "N128": [2.15, -4.3, -0.78], "N135": [-4.9, 0.34, -0.6], "N134": [-4.04, -2.84, -0.63]}}, "change of HSE06's formation energy in a cell of twice the area, eV": 0.58, "higher_forms_without_the_electronic_search": {"HSE06": [{"eV_higher": 0.13, "net_spin_moment_mu_B": 1, "new_bonds_angstrom": {"Ga110–O151": 2.03, "N122–N125": 1.22, "Ga136–O225": 2.15, "Ga139–O151": 1.9, "O158–Al213": 1.99, "O212–Al252": 1.83}, "broken_bonds_angstrom": {"Ga110–N125": 3.27, "N125–Ga136": 3.38, "N125–Ga139": 3.92, "O151–Al230": 4.02, "O151–Al275": 4.06, "Al203–O237": 2.31, "O212–Al231": 3.0, "O225–Al252": 3.85}}], "r²SCAN": [{"eV_higher": 0.03, "net_spin_moment_mu_B": 1, "new_bonds_angstrom": {"Ga110–O151": 2.03, "N125–N129": 1.19, "N125–Ga142": 2.25, "Ga136–O225": 2.18, "Ga139–O151": 1.91, "O158–Al213": 1.86, "O212–Al252": 1.88, "Al214–O238": 1.89}, "broken_bonds_angstrom": {"Ga110–N125": 3.42, "N125–Ga136": 4.24, "N125–Ga139": 3.1, "N129–Ga142": 2.64, "O151–Al230": 3.91, "O151–Al275": 4.09, "Al203–O237": 2.4, "O212–Al231": 2.99, "Al213–O238": 3.02, "O225–Al252": 3.83}}, {"eV_higher": 0.16, "net_spin_moment_mu_B": 1, "new_bonds_angstrom": {"Ga110–O151": 2.05, "Al114–N125": 1.99, "N125–N129": 1.18, "Ga136–O225": 2.19, "Ga139–O151": 1.92, "O158–Al213": 1.87, "O212–Al252": 1.89, "Al214–O238": 1.9}, "broken_bonds_angstrom": {"Ga110–N125": 3.04, "Al114–N129": 2.79, "N125–Ga136": 4.54, "N125–Ga139": 3.67, "O151–Al230": 3.9, "O151–Al275": 4.11, "Al203–O237": 2.4, "O212–Al231": 3.0, "Al213–O238": 3.01, "O225–Al252": 3.83}}, {"eV_higher": 0.23, "net_spin_moment_mu_B": 1, "new_bonds_angstrom": {"Ga110–O151": 2.02, "N122–N125": 1.51, "N125–N129": 1.46, "Ga136–O225": 2.17, "Ga139–O151": 1.91, "O158–Al213": 1.85, "O212–Al252": 1.86, "Al214–O238": 1.97}, "broken_bonds_angstrom": {"Ga110–N125": 3.32, "N125–Ga136": 3.67, "N125–Ga139": 3.72, "O151–Al230": 4.0, "O151–Al275": 4.08, "Al203–O237": 2.32, "O212–Al231": 2.97, "Al213–O238": 2.89, "O225–Al252": 3.85}}, {"eV_higher": 0.55, "net_spin_moment_mu_B": 1, "new_bonds_angstrom": {"N125–N129": 1.21, "Ga136–O225": 2.02, "Ga139–O151": 1.9, "O158–Al213": 1.85, "O212–Al252": 1.93, "Al214–O238": 1.88}, "broken_bonds_angstrom": {"Ga110–N125": 3.41, "N125–Ga136": 4.06, "N125–Ga139": 3.34, "N129–Ga142": 2.51, "O151–Al275": 3.09, "Al203–O237": 2.53, "O212–Al230": 3.17, "Al213–O238": 3.06, "O225–Al252": 3.75}}, {"eV_higher": 2.71, "net_spin_moment_mu_B": 1, "new_bonds_angstrom": {"N122–N125": 1.15, "O158–Al213": 2.07, "Al173–O243": 2.28}, "broken_bonds_angstrom": {"Ga107–N122": 2.48, "Ga110–N125": 3.21, "N125–Ga136": 3.12, "N125–Ga139": 3.84, "Al173–O263": 2.54}}, {"eV_higher": 2.78, "net_spin_moment_mu_B": 1, "new_bonds_angstrom": {"N125–N129": 1.25, "O158–Al213": 2.13}, "broken_bonds_angstrom": {"N125–Ga136": 3.32, "N129–Al147": 3.41, "Al173–O263": 2.56}}, {"eV_higher": 2.89, "net_spin_moment_mu_B": 1, "new_bonds_angstrom": {"N122–N125": 1.26, "N122–N129": 1.43, "O158–Al213": 2.07}, "broken_bonds_angstrom": {"Ga107–N122": 3.05, "Ga110–N125": 2.52, "N122–Ga137": 3.67, "N122–Ga140": 3.66, "Al173–O263": 2.51}}, {"eV_higher": 3.51, "net_spin_moment_mu_B": 1, "new_bonds_angstrom": {"N125–O151": 1.35, "O158–Al213": 1.85, "Al214–O238": 1.91}, "broken_bonds_angstrom": {"Ga110–N125": 3.72, "Ga136–O151": 2.49, "Al213–O238": 3.02}}]}}, {"charge": "+1", "formation_energy_eV": {"HSE06": 6.98, "HISS": 6.87, "r²SCAN": 7.77}, "in_HSE06": {"net_spin_moment_mu_B": 2, "atoms": [{"atom": "O158", "bonds_angstrom": {"Al228": 1.779, "Al230": 1.787, "Al213": 1.844}, "bond_angles_degrees": [90.7, 105.5, 129.2], "iao_charge": -0.9, "iao_charge_in_the_clean_stack": -0.87}, {"atom": "N125", "bonds_angstrom": {"N129": 1.269, "Ga142": 1.931}, "bond_angles_degrees": [107.4], "iao_charge": -0.22, "iao_charge_in_the_clean_stack": -0.91}, {"atom": "N122", "bonds_angstrom": {"Ga137": 1.846, "Ga140": 1.85, "Ga107": 1.878}, "bond_angles_degrees": [108.7, 108.8, 111.7], "iao_charge": -0.92, "iao_charge_in_the_clean_stack": -0.91}, {"atom": "N129", "bonds_angstrom": {"N125": 1.269, "Al114": 1.878, "Al147": 1.884}, "bond_angles_degrees": [113.5, 120.0, 125.8], "iao_charge": -0.48, "iao_charge_in_the_clean_stack": -1.02}, {"atom": "Ga110", "bonds_angstrom": {"N94": 1.941, "N91": 1.944, "N98": 1.948, "O151": 2.018}, "bond_angles_degrees": [103.2, 103.6, 107.9, 108.8, 111.1, 122.0], "iao_charge": 0.94, "iao_charge_in_the_clean_stack": 0.85}, {"atom": "Ga136", "bonds_angstrom": {"O151": 1.888, "N135": 1.923, "N121": 1.933, "O225": 2.251}, "bond_angles_degrees": [99.4, 106.6, 108.1, 112.7, 112.8, 116.7], "iao_charge": 1.02, "iao_charge_in_the_clean_stack": 0.94}, {"atom": "Ga139", "bonds_angstrom": {"N124": 1.915, "O151": 1.917, "N134": 1.923, "O154": 1.971}, "bond_angles_degrees": [101.3, 105.3, 108.0, 109.1, 114.0, 118.8], "iao_charge": 1.02, "iao_charge_in_the_clean_stack": 0.94}, {"atom": "Ga142", "bonds_angstrom": {"O157": 1.812, "N128": 1.919, "N124": 1.921, "N125": 1.931}, "bond_angles_degrees": [93.0, 101.3, 102.9, 113.5, 121.5, 125.5], "iao_charge": 0.95, "iao_charge_in_the_clean_stack": 0.93}], "distances_across_the_defect_angstrom": {"N125–N129": 1.27, "N122–N129": 3.16, "O158–N125": 3.21, "O158–N122": 3.27, "N125–N122": 3.32, "O158–N129": 3.93}, "new_bonds_angstrom": {"Ga110–O151": 2.02, "N125–N129": 1.27, "N125–Ga142": 1.93, "Ga136–O225": 2.25, "Ga139–O151": 1.92, "O158–Al213": 1.84, "O212–Al252": 1.88, "Al214–O238": 1.9}, "broken_bonds_angstrom": {"Ga110–N125": 3.5, "N125–Ga136": 4.38, "N125–Ga139": 3.11, "N129–Ga142": 2.61, "O151–Al230": 3.95, "O151–Al275": 4.1, "Al203–O237": 2.46, "O212–Al231": 3.0, "Al213–O238": 3.04, "O225–Al252": 3.8}, "largest_move_of_a_host_atom_angstrom": {"within 5 Å": 2.63, "beyond": 0.78}, "hirshfeld_spins": {"N125": 0.99, "N129": 0.59}, "hyperfine_couplings_MHz": [{"atom": "Ga142", "isotope": "Ga-69", "isotropic": 188.5, "principal_values": [171.9, 174.4, 219.0]}, {"atom": "Al147", "isotope": "Al-27", "isotropic": 48.4, "principal_values": [42.9, 43.4, 58.9]}, {"atom": "N125", "isotope": "N-14", "isotropic": 29.5, "principal_values": [-1.1, 33.2, 56.3]}, {"atom": "Al114", "isotope": "Al-27", "isotropic": 47.1, "principal_values": [41.8, 43.3, 56.2]}], "localised_orbitals": [{"eV": 0.41, "spin": "up", "filling": 1.0, "share_on_the_near_atoms": 0.78, "largest_shares": {"N122": 0.6}}, {"eV": 0.44, "spin": "down", "filling": 1.0, "share_on_the_near_atoms": 0.77, "largest_shares": {"N122": 0.64}}, {"eV": 0.55, "spin": "up", "filling": 1.0, "share_on_the_near_atoms": 0.86, "largest_shares": {"N125": 0.46, "N129": 0.25}}, {"eV": 1.11, "spin": "up", "filling": 1.0, "share_on_the_near_atoms": 0.87, "largest_shares": {"N129": 0.41, "N125": 0.34}}, {"eV": 4.25, "spin": "down", "filling": 0.0, "share_on_the_near_atoms": 0.73, "largest_shares": {"N129": 0.3, "N125": 0.27, "Ga142": 0.07}}, {"eV": 4.36, "spin": "down", "filling": 0.0, "share_on_the_near_atoms": 0.73, "largest_shares": {"N125": 0.44, "N129": 0.14}}], "included_correction_for_periodic_images_eV": 0.05, "near_atoms_angstrom": {"N125": [0.6, -1.33, -0.16], "N129": [1.53, -0.98, -0.95], "N122": [0.35, 1.94, -0.67], "O151": [-2.13, -0.56, -0.56], "O158": [0.06, 0.65, 2.31], "Ga110": [-1.79, -0.45, -2.55], "Ga107": [0.37, 1.84, -2.55], "Ga140": [2.03, 2.42, -0.08], "Al147": [3.15, -0.58, -0.07], "Al228": [1.67, 0.07, 2.79], "O162": [2.73, -0.74, 1.64], "N98": [-0.05, 0.05, -3.27], "Ga136": [-3.17, 0.89, 0.06], "Ga137": [-0.94, 3.16, -0.15], "Al114": [1.3, -1.15, -2.8], "Ga139": [-2.33, -2.36, 0.08], "Ga142": [0.74, -3.24, 0.1], "Al230": [-1.5, 0.51, 3.18], "Al213": [0.08, 2.47, 2.6], "N124": [-1.01, -3.57, -0.61], "N121": [-2.76, 2.63, -0.66], "O225": [-3.06, 0.83, 2.31], "O157": [1.21, -3.33, 1.84], "O154": [-2.36, -2.67, 2.03], "N94": [-2.24, -2.23, -3.18], "N91": [-3.09, 0.86, -3.16], "N128": [2.12, -4.27, -0.77], "N135": [-4.89, 0.35, -0.61], "N134": [-4.05, -2.83, -0.63]}}, "change of HSE06's formation energy in a cell of twice the area, eV": 0.42, "higher_forms_without_the_electronic_search": {"HSE06": [{"eV_higher": 0.16, "net_spin_moment_mu_B": 2, "new_bonds_angstrom": {"Ga110–O151": 2.0, "N125–N129": 1.33, "Ga136–O225": 2.25, "Ga139–O151": 1.91, "O158–Al213": 1.84, "O212–Al252": 1.87, "Al214–O238": 1.93}, "broken_bonds_angstrom": {"Ga110–N125": 3.39, "N125–Ga136": 4.02, "N125–Ga139": 3.1, "O151–Al230": 3.99, "O151–Al275": 4.09, "Al203–O237": 2.44, "O212–Al231": 3.01, "Al213–O238": 3.04, "O225–Al252": 3.8}}], "r²SCAN": [{"eV_higher": 0.14, "net_spin_moment_mu_B": 2, "new_bonds_angstrom": {"Ga110–O151": 2.0, "N125–N129": 1.34, "Ga136–O225": 2.22, "Ga139–O151": 1.91, "O158–Al213": 1.84, "O212–Al252": 1.87, "Al214–O238": 1.93}, "broken_bonds_angstrom": {"Ga110–N125": 3.39, "N125–Ga136": 4.01, "N125–Ga139": 3.09, "O151–Al230": 3.97, "O151–Al275": 4.09, "Al203–O237": 2.4, "O212–Al231": 2.98, "Al213–O238": 3.0, "O225–Al252": 3.82}}, {"eV_higher": 0.22, "net_spin_moment_mu_B": 2, "new_bonds_angstrom": {"Ga110–O151": 1.99, "N122–N125": 1.33, "Ga136–O225": 2.21, "Ga139–O151": 1.89, "O158–Al213": 1.99, "O212–Al252": 1.83}, "broken_bonds_angstrom": {"Ga110–N125": 3.17, "N125–Ga136": 2.99, "N125–Ga139": 3.9, "O151–Al230": 4.08, "O151–Al275": 4.06, "Al203–O237": 2.35, "O212–Al231": 2.99, "O225–Al252": 3.83}}, {"eV_higher": 0.23, "net_spin_moment_mu_B": 0, "new_bonds_angstrom": {"Ga110–O151": 2.04, "Al114–N125": 2.01, "N125–N129": 1.25, "N125–Ga142": 1.92, "Ga136–O225": 2.22, "Ga139–O151": 1.92, "O158–Al213": 1.86, "O212–Al252": 1.88, "Al214–O238": 1.91}, "broken_bonds_angstrom": {"Ga110–N125": 3.17, "N125–Ga136": 4.65, "N125–Ga139": 3.29, "N129–Ga142": 2.86, "O151–Al230": 3.89, "O151–Al275": 4.09, "Al203–O237": 2.43, "O212–Al231": 2.97, "Al213–O238": 3.02, "O225–Al252": 3.81}}, {"eV_higher": 0.43, "net_spin_moment_mu_B": 2, "new_bonds_angstrom": {"N125–N129": 1.28, "N125–Ga142": 1.94, "Ga136–O225": 2.03, "Ga139–O151": 1.91, "O158–Al213": 1.84, "O212–Al252": 1.93, "Al214–O238": 1.89}, "broken_bonds_angstrom": {"Ga110–N125": 3.73, "N125–Ga136": 4.5, "N125–Ga139": 3.13, "N129–Ga142": 2.63, "O151–Al275": 3.12, "Al203–O237": 2.57, "O212–Al230": 3.19, "Al213–O238": 3.06, "O225–Al252": 3.74}}, {"eV_higher": 0.58, "net_spin_moment_mu_B": 2, "new_bonds_angstrom": {"N125–N129": 1.34, "Ga136–O225": 2.04, "Ga139–O151": 1.91, "O158–Al213": 1.84, "O212–Al252": 1.92, "Al214–O238": 1.9}, "broken_bonds_angstrom": {"Ga110–N125": 3.17, "N125–Ga136": 4.0, "N125–Ga139": 3.03, "O151–Al275": 3.01, "Al203–O237": 2.54, "O212–Al230": 3.16, "Al213–O238": 3.06, "O225–Al252": 3.7}}, {"eV_higher": 0.69, "net_spin_moment_mu_B": 0, "new_bonds_angstrom": {"N125–N129": 1.25, "N125–Ga142": 1.94, "Ga136–O225": 2.02, "Ga139–O151": 1.92, "O158–Al213": 1.85, "O212–Al252": 1.93, "Al214–O238": 1.89}, "broken_bonds_angstrom": {"Ga110–N125": 3.38, "N125–Ga136": 4.76, "N125–Ga139": 3.32, "N129–Ga142": 2.84, "O151–Al275": 3.18, "Al203–O237": 2.57, "O212–Al230": 3.2, "Al213–O238": 3.07, "O225–Al252": 3.77}}, {"eV_higher": 1.92, "net_spin_moment_mu_B": 0, "new_bonds_angstrom": {"N125–N129": 1.24, "O158–Al213": 2.08}, "broken_bonds_angstrom": {"N125–Ga136": 3.31, "N129–Al147": 3.41, "Al173–O263": 2.57, "Al196–O234": 2.61}}, {"eV_higher": 2.08, "net_spin_moment_mu_B": 0, "new_bonds_angstrom": {"N122–N125": 1.27, "N122–N129": 1.41, "O158–Al213": 2.08}, "broken_bonds_angstrom": {"Ga107–N122": 2.97, "Ga110–N125": 2.44, "N122–Ga137": 3.54, "N122–Ga140": 3.54, "Al173–O263": 2.52, "Al196–O234": 2.56}}, {"eV_higher": 2.16, "net_spin_moment_mu_B": 0, "new_bonds_angstrom": {"N122–N125": 1.14, "O158–Al213": 2.05}, "broken_bonds_angstrom": {"Ga107–N122": 2.46, "Ga110–N125": 3.13, "N125–Ga136": 2.98, "N125–Ga139": 3.75, "Al173–O263": 2.52}}, {"eV_higher": 3.17, "net_spin_moment_mu_B": 0, "new_bonds_angstrom": {"O158–Al213": 1.85, "O212–Al252": 2.06, "Al214–O238": 1.91}, "broken_bonds_angstrom": {"O212–Al230": 2.77, "Al213–O238": 3.02, "O239–Al252": 2.58}}, {"eV_higher": 3.3, "net_spin_moment_mu_B": 0, "new_bonds_angstrom": {"N125–O151": 1.37, "O158–Al213": 1.84, "Al214–O238": 1.91}, "broken_bonds_angstrom": {"Ga110–N125": 3.7, "Ga136–O151": 2.5, "Al213–O238": 3.06}}]}}, {"charge": "0", "formation_energy_eV": {"HSE06": 9.53, "HISS": 9.55, "r²SCAN": 9.46}, "in_HSE06": {"net_spin_moment_mu_B": 1, "atoms": [{"atom": "O158", "bonds_angstrom": {"Al228": 1.808, "Al230": 1.818, "Al213": 1.853}, "bond_angles_degrees": [99.8, 100.8, 131.0], "iao_charge": -0.9, "iao_charge_in_the_clean_stack": -0.87}, {"atom": "N125", "bonds_angstrom": {"Ga110": 1.935, "Ga136": 1.94, "Ga139": 1.954}, "bond_angles_degrees": [111.6, 114.8, 120.8], "iao_charge": -0.58, "iao_charge_in_the_clean_stack": -0.91}, {"atom": "N122", "bonds_angstrom": {"Ga137": 1.93, "Ga140": 1.932, "Ga107": 1.959}, "bond_angles_degrees": [113.8, 114.1, 115.2], "iao_charge": -0.58, "iao_charge_in_the_clean_stack": -0.91}, {"atom": "N129", "bonds_angstrom": {"Al114": 1.89, "Al147": 1.897, "Ga142": 1.948}, "bond_angles_degrees": [114.3, 116.5, 118.0], "iao_charge": -0.68, "iao_charge_in_the_clean_stack": -1.02}, {"atom": "O212", "bonds_angstrom": {"Al213": 1.758, "Al231": 1.87, "Al252": 2.114}, "bond_angles_degrees": [113.2, 118.7, 125.7], "iao_charge": -0.88, "iao_charge_in_the_clean_stack": -0.87}, {"atom": "Al230", "bonds_angstrom": {"O225": 1.754, "O197": 1.759, "O151": 1.773, "O158": 1.818}, "bond_angles_degrees": [95.7, 96.3, 103.9, 114.4, 120.1, 121.3], "iao_charge": 1.34, "iao_charge_in_the_clean_stack": 1.3}, {"atom": "Al213", "bonds_angstrom": {"O212": 1.758, "O152": 1.782, "O155": 1.81, "O158": 1.853}, "bond_angles_degrees": [90.7, 101.6, 105.2, 106.7, 114.6, 131.9], "iao_charge": 1.32, "iao_charge_in_the_clean_stack": 1.33}, {"atom": "O238", "bonds_angstrom": {"Al283": 1.749, "Al279": 1.882, "Al214": 1.905}, "bond_angles_degrees": [96.9, 121.9, 127.1], "iao_charge": -0.89, "iao_charge_in_the_clean_stack": -0.88}], "distances_across_the_defect_angstrom": {"O158–N122": 3.32, "N125–N129": 3.57, "N125–N122": 3.62, "N122–N129": 3.65, "O158–N125": 3.9, "O158–N129": 4.07}, "new_bonds_angstrom": {"O158–Al213": 1.85, "O212–Al252": 2.11, "Al214–O238": 1.9}, "broken_bonds_angstrom": {"O212–Al230": 2.74, "Al213–O238": 3.05, "O239–Al252": 2.53}, "largest_move_of_a_host_atom_angstrom": {"within 5 Å": 0.8, "beyond": 0.66}, "hirshfeld_spins": {"N125": 0.77, "N122": 0.77, "N129": -0.75}, "hyperfine_couplings_MHz": [{"atom": "N122", "isotope": "N-14", "isotropic": 35.1, "principal_values": [-4.5, -4.2, 113.9]}, {"atom": "N125", "isotope": "N-14", "isotropic": 32.7, "principal_values": [-6.9, -6.3, 111.4]}, {"atom": "N129", "isotope": "N-14", "isotropic": -26.6, "principal_values": [-103.4, 11.5, 12.2]}, {"atom": "Al114", "isotope": "Al-27", "isotropic": 27.8, "principal_values": [23.6, 28.9, 30.9]}], "localised_orbitals": [{"eV": 1.71, "spin": "down", "filling": 0.0, "share_on_the_near_atoms": 0.83, "largest_shares": {"N122": 0.47, "N125": 0.23}}, {"eV": 1.95, "spin": "up", "filling": 0.0, "share_on_the_near_atoms": 0.84, "largest_shares": {"N129": 0.71}}, {"eV": 2.16, "spin": "down", "filling": 0.0, "share_on_the_near_atoms": 0.83, "largest_shares": {"N125": 0.48, "N122": 0.25}}], "included_correction_for_periodic_images_eV": -0.02, "near_atoms_angstrom": {"N122": [0.42, 2.0, -0.73], "N125": [-1.99, -0.71, -0.78], "N129": [1.49, -1.48, -0.87], "O158": [0.03, 0.64, 2.28], "Al147": [3.07, -0.75, -0.1], "Ga136": [-3.12, 0.65, 0.02], "O162": [2.68, -0.78, 1.61], "Ga140": [2.17, 2.38, -0.01], "Ga107": [0.4, 1.77, -2.67], "Al228": [1.66, 0.05, 2.78], "Ga110": [-1.76, -0.55, -2.69], "Ga137": [-1.0, 3.11, -0.05], "Ga142": [0.91, -3.15, -0.06], "N98": [0.01, -0.03, -3.29], "Al114": [1.31, -1.29, -2.74], "O151": [-2.84, -0.13, 1.73], "Ga139": [-2.26, -2.46, 0.06], "Al230": [-1.63, 0.3, 2.95], "Al213": [0.17, 2.44, 2.68], "O155": [1.68, 2.89, 1.8], "O152": [-1.18, 3.22, 1.83], "O197": [-1.88, -1.1, 3.99], "O225": [-2.58, 1.57, 3.7], "O212": [-0.14, 2.1, 4.38], "Al279": [2.61, 4.3, 2.59], "Al214": [1.47, -4.83, 2.86], "Al231": [1.42, 1.8, 5.37], "Al252": [-2.03, 2.6, 5.18], "O238": [1.36, 5.02, 3.8], "Al283": [1.43, 4.96, 5.54]}}, "change of HSE06's formation energy in a cell of twice the area, eV": 0.06, "higher_forms_without_the_electronic_search": {"HSE06": [{"eV_higher": 0.02, "net_spin_moment_mu_B": 3, "new_bonds_angstrom": {"O158–Al213": 1.85, "O212–Al252": 2.11, "Al214–O238": 1.9}, "broken_bonds_angstrom": {"O212–Al230": 2.74, "Al213–O238": 3.05, "O239–Al252": 2.53}}], "r²SCAN": [{"eV_higher": 0.03, "net_spin_moment_mu_B": 3, "new_bonds_angstrom": {"O158–Al213": 1.86, "O212–Al252": 2.09, "Al214–O238": 1.91}, "broken_bonds_angstrom": {"O212–Al230": 2.72, "Al213–O238": 3.02, "O239–Al252": 2.55}}, {"eV_higher": 0.77, "net_spin_moment_mu_B": 1, "new_bonds_angstrom": {"N125–N129": 1.45, "Ga136–O225": 2.08, "Ga139–O151": 1.93, "O158–Al213": 1.84, "O212–Al252": 1.93, "Al214–O238": 1.91}, "broken_bonds_angstrom": {"N125–Ga136": 3.76, "N125–Ga139": 2.47, "O151–Al275": 2.82, "Al203–O237": 2.54, "O212–Al230": 3.1, "Al213–O238": 3.05, "O225–Al252": 3.6}}, {"eV_higher": 0.84, "net_spin_moment_mu_B": 1, "new_bonds_angstrom": {"Ga110–O151": 2.02, "Al114–N125": 1.99, "N125–N129": 1.35, "N125–Ga142": 1.86, "Ga136–O225": 2.27, "Ga139–O151": 1.91, "O158–Al213": 1.85, "O212–Al252": 1.88, "Al214–O238": 1.92}, "broken_bonds_angstrom": {"Ga110–N125": 2.99, "N125–Ga136": 4.5, "N125–Ga139": 3.1, "N129–Ga142": 2.78, "O151–Al230": 3.89, "O151–Al275": 4.07, "Al203–O237": 2.45, "O212–Al231": 2.96, "Al213–O238": 3.04, "O225–Al252": 3.77}}, {"eV_higher": 1.0, "net_spin_moment_mu_B": 1, "new_bonds_angstrom": {"N125–N129": 1.38, "O158–Al213": 1.85, "O212–Al252": 2.03, "Al214–O238": 1.89}, "broken_bonds_angstrom": {"N125–Ga136": 3.14, "N129–Al147": 3.16, "O212–Al230": 2.79, "Al213–O238": 3.04, "O239–Al252": 2.62}}, {"eV_higher": 1.15, "net_spin_moment_mu_B": 1, "new_bonds_angstrom": {"N122–N125": 1.45, "N122–N129": 1.48, "O158–Al213": 1.83, "O212–Al252": 2.04, "Al214–O238": 1.9}, "broken_bonds_angstrom": {"Ga107–N122": 3.23, "N122–Ga137": 3.51, "N122–Ga140": 3.48, "O212–Al230": 2.8, "Al213–O238": 3.01, "O239–Al252": 2.56}}, {"eV_higher": 1.32, "net_spin_moment_mu_B": 1, "new_bonds_angstrom": {"N125–N134": 1.66, "O158–Al213": 1.85, "O212–Al252": 2.05, "Al214–O238": 1.9}, "broken_bonds_angstrom": {"N134–Ga149": 3.23, "O212–Al230": 2.74, "Al213–O238": 3.07, "O239–Al252": 2.58}}]}}, {"charge": "−1", "formation_energy_eV": {"HSE06": 10.67, "HISS": 11.22, "r²SCAN": 10.02}, "in_HSE06": {"net_spin_moment_mu_B": 2, "atoms": [{"atom": "O158", "bonds_angstrom": {"Al228": 1.793, "Al230": 1.798, "Al213": 1.843}, "bond_angles_degrees": [101.1, 101.1, 134.5], "iao_charge": -0.89, "iao_charge_in_the_clean_stack": -0.87}, {"atom": "N125", "bonds_angstrom": {"Ga110": 1.926, "Ga136": 1.931, "Ga139": 1.949}, "bond_angles_degrees": [112.3, 114.6, 121.2], "iao_charge": -0.58, "iao_charge_in_the_clean_stack": -0.91}, {"atom": "N122", "bonds_angstrom": {"Ga140": 1.868, "Ga137": 1.87, "Ga107": 1.885}, "bond_angles_degrees": [109.0, 109.1, 110.2], "iao_charge": -0.9, "iao_charge_in_the_clean_stack": -0.91}, {"atom": "N129", "bonds_angstrom": {"Al114": 1.882, "Al147": 1.89, "Ga142": 1.94}, "bond_angles_degrees": [115.0, 116.1, 118.4], "iao_charge": -0.69, "iao_charge_in_the_clean_stack": -1.02}, {"atom": "O212", "bonds_angstrom": {"Al213": 1.768, "Al231": 1.871, "Al252": 2.071}, "bond_angles_degrees": [112.8, 119.5, 126.4], "iao_charge": -0.88, "iao_charge_in_the_clean_stack": -0.87}, {"atom": "Al230", "bonds_angstrom": {"O225": 1.758, "O197": 1.759, "O151": 1.768, "O158": 1.798}, "bond_angles_degrees": [95.8, 96.7, 103.7, 116.6, 119.0, 120.3], "iao_charge": 1.35, "iao_charge_in_the_clean_stack": 1.3}, {"atom": "Al213", "bonds_angstrom": {"O212": 1.768, "O152": 1.775, "O155": 1.797, "O158": 1.843}, "bond_angles_degrees": [90.5, 103.6, 106.0, 106.9, 114.1, 130.8], "iao_charge": 1.32, "iao_charge_in_the_clean_stack": 1.33}, {"atom": "O238", "bonds_angstrom": {"Al283": 1.743, "Al279": 1.894, "Al214": 1.897}, "bond_angles_degrees": [97.1, 122.5, 127.2], "iao_charge": -0.89, "iao_charge_in_the_clean_stack": -0.88}], "distances_across_the_defect_angstrom": {"O158–N122": 3.25, "N125–N122": 3.46, "N122–N129": 3.49, "N125–N129": 3.57, "O158–N125": 3.94, "O158–N129": 4.1}, "new_bonds_angstrom": {"O158–Al213": 1.84, "O212–Al252": 2.07, "Al214–O238": 1.9}, "broken_bonds_angstrom": {"O212–Al230": 2.79, "Al213–O238": 3.08, "O239–Al252": 2.56}, "largest_move_of_a_host_atom_angstrom": {"within 5 Å": 0.83, "beyond": 0.68}, "hirshfeld_spins": {"N125": 0.76, "N129": 0.74}, "hyperfine_couplings_MHz": [{"atom": "N125", "isotope": "N-14", "isotropic": 17.7, "principal_values": [-1.9, -1.7, 56.8]}, {"atom": "N129", "isotope": "N-14", "isotropic": 14.9, "principal_values": [-4.4, -4.0, 53.1]}, {"atom": "Al114", "isotope": "Al-27", "isotropic": -14.5, "principal_values": [-15.4, -15.1, -13.1]}, {"atom": "N122", "isotope": "N-14", "isotropic": 6.8, "principal_values": [4.8, 5.0, 10.7]}], "localised_orbitals": [{"eV": 0.47, "spin": "up", "filling": 1.0, "share_on_the_near_atoms": 0.73, "largest_shares": {"N122": 0.6}}, {"eV": 0.64, "spin": "down", "filling": 1.0, "share_on_the_near_atoms": 0.76, "largest_shares": {"N122": 0.58}}, {"eV": 2.26, "spin": "down", "filling": 0.0, "share_on_the_near_atoms": 0.84, "largest_shares": {"N129": 0.37, "N125": 0.29, "N122": 0.06}}, {"eV": 2.65, "spin": "down", "filling": 0.0, "share_on_the_near_atoms": 0.84, "largest_shares": {"N125": 0.41, "N129": 0.32}}], "included_correction_for_periodic_images_eV": 0.06, "near_atoms_angstrom": {"N122": [0.38, 1.81, -0.68], "N125": [-1.99, -0.71, -0.78], "N129": [1.49, -1.49, -0.87], "O158": [0.03, 0.62, 2.33], "Ga140": [2.06, 2.34, -0.07], "Ga107": [0.39, 1.75, -2.56], "Al147": [3.05, -0.74, -0.11], "Ga137": [-0.92, 3.03, -0.11], "Ga136": [-3.11, 0.66, 0.01], "O162": [2.69, -0.78, 1.61], "Al228": [1.67, 0.05, 2.78], "Ga110": [-1.74, -0.55, -2.68], "Ga142": [0.9, -3.15, -0.06], "Al114": [1.3, -1.28, -2.73], "N98": [0.01, -0.04, -3.31], "O151": [-2.85, -0.14, 1.73], "Ga139": [-2.26, -2.45, 0.05], "Al230": [-1.63, 0.29, 2.94], "Al213": [0.18, 2.42, 2.66], "O155": [1.69, 2.89, 1.81], "O152": [-1.17, 3.19, 1.8], "O197": [-1.89, -1.1, 3.99], "O225": [-2.57, 1.57, 3.69], "O212": [-0.14, 2.14, 4.38], "Al279": [2.61, 4.3, 2.57], "Al214": [1.47, -4.83, 2.86], "Al231": [1.42, 1.81, 5.36], "Al252": [-2.0, 2.6, 5.16], "O238": [1.37, 5.03, 3.8], "Al283": [1.44, 4.96, 5.54]}}, "change of HSE06's formation energy in a cell of twice the area, eV": 0.11, "higher_forms_without_the_electronic_search": {"r²SCAN": [{"eV_higher": 0.59, "net_spin_moment_mu_B": 2, "new_bonds_angstrom": {"N122–Al213": 1.94, "O158–Al213": 1.74, "Al192–O263": 2.13, "Al196–O225": 1.95, "O212–Al252": 1.93, "Al214–O238": 1.88}, "broken_bonds_angstrom": {"Al196–O234": 2.96, "O212–Al213": 3.54, "Al213–O238": 3.96, "O225–Al252": 2.49}}, {"eV_higher": 0.77, "net_spin_moment_mu_B": 0, "new_bonds_angstrom": {"O158–Al213": 1.84, "O212–Al252": 2.05, "Al214–O238": 1.91}, "broken_bonds_angstrom": {"O212–Al230": 2.78, "Al213–O238": 3.05, "O239–Al252": 2.58}}]}}, {"charge": "−2", "formation_energy_eV": {"HSE06": 12.53, "HISS": 13.6, "r²SCAN": 11.36}, "in_HSE06": {"net_spin_moment_mu_B": 1, "atoms": [{"atom": "O158", "bonds_angstrom": {"Al228": 1.788, "Al230": 1.798, "Al213": 1.834}, "bond_angles_degrees": [101.5, 102.2, 134.8], "iao_charge": -0.89, "iao_charge_in_the_clean_stack": -0.87}, {"atom": "N125", "bonds_angstrom": {"Ga110": 1.854, "Ga136": 1.855, "Ga139": 1.866}, "bond_angles_degrees": [110.1, 110.9, 117.7], "iao_charge": -0.91, "iao_charge_in_the_clean_stack": -0.91}, {"atom": "N122", "bonds_angstrom": {"Ga140": 1.847, "Ga137": 1.858, "Ga107": 1.874}, "bond_angles_degrees": [109.3, 110.6, 112.2], "iao_charge": -0.91, "iao_charge_in_the_clean_stack": -0.91}, {"atom": "N129", "bonds_angstrom": {"Al114": 1.878, "Al147": 1.885, "Ga142": 1.934}, "bond_angles_degrees": [116.0, 116.4, 118.1], "iao_charge": -0.69, "iao_charge_in_the_clean_stack": -1.02}, {"atom": "O212", "bonds_angstrom": {"Al213": 1.773, "Al231": 1.869, "Al252": 2.05}, "bond_angles_degrees": [112.9, 119.3, 126.9], "iao_charge": -0.88, "iao_charge_in_the_clean_stack": -0.87}, {"atom": "Al230", "bonds_angstrom": {"O197": 1.754, "O151": 1.758, "O225": 1.765, "O158": 1.798}, "bond_angles_degrees": [95.1, 97.9, 103.5, 117.8, 118.5, 119.8], "iao_charge": 1.35, "iao_charge_in_the_clean_stack": 1.3}, {"atom": "Al213", "bonds_angstrom": {"O152": 1.77, "O212": 1.773, "O155": 1.795, "O158": 1.834}, "bond_angles_degrees": [90.8, 104.1, 106.5, 107.3, 114.0, 129.6], "iao_charge": 1.32, "iao_charge_in_the_clean_stack": 1.33}, {"atom": "O238", "bonds_angstrom": {"Al283": 1.739, "Al279": 1.898, "Al214": 1.9}, "bond_angles_degrees": [97.1, 123.0, 127.1], "iao_charge": -0.9, "iao_charge_in_the_clean_stack": -0.88}], "distances_across_the_defect_angstrom": {"O158–N122": 3.28, "N125–N122": 3.41, "N125–N129": 3.46, "N122–N129": 3.53, "O158–N125": 3.83, "O158–N129": 4.12}, "new_bonds_angstrom": {"O158–Al213": 1.83, "O212–Al252": 2.05, "Al214–O238": 1.9}, "broken_bonds_angstrom": {"O212–Al230": 2.83, "Al213–O238": 3.09, "O239–Al252": 2.59}, "largest_move_of_a_host_atom_angstrom": {"within 5 Å": 0.84, "beyond": 0.69}, "hirshfeld_spins": {"N129": 0.73}, "hyperfine_couplings_MHz": [{"atom": "N129", "isotope": "N-14", "isotropic": 30.8, "principal_values": [-7.8, -7.0, 107.2]}, {"atom": "Al147", "isotope": "Al-27", "isotropic": -31.2, "principal_values": [-32.6, -32.1, -29.0]}, {"atom": "Al114", "isotope": "Al-27", "isotropic": -29.2, "principal_values": [-30.9, -30.3, -26.4]}, {"atom": "N128", "isotope": "N-14", "isotropic": 4.0, "principal_values": [1.9, 2.0, 8.0]}], "localised_orbitals": [{"eV": 0.98, "spin": "down", "filling": 1.0, "share_on_the_near_atoms": 0.74, "largest_shares": {"N122": 0.39, "N125": 0.2}}, {"eV": 0.99, "spin": "up", "filling": 1.0, "share_on_the_near_atoms": 0.73, "largest_shares": {"N122": 0.4, "N125": 0.21}}, {"eV": 1.38, "spin": "up", "filling": 1.0, "share_on_the_near_atoms": 0.79, "largest_shares": {"N125": 0.44, "N122": 0.23}}, {"eV": 1.48, "spin": "down", "filling": 1.0, "share_on_the_near_atoms": 0.8, "largest_shares": {"N125": 0.44, "N122": 0.24}}, {"eV": 2.91, "spin": "down", "filling": 0.0, "share_on_the_near_atoms": 0.84, "largest_shares": {"N129": 0.69}}], "included_correction_for_periodic_images_eV": 0.37, "near_atoms_angstrom": {"N122": [0.41, 1.85, -0.68], "N125": [-1.87, -0.69, -0.72], "N129": [1.5, -1.49, -0.87], "O158": [0.03, 0.62, 2.34], "Ga136": [-3.04, 0.58, -0.05], "Ga107": [0.39, 1.74, -2.55], "Al147": [3.05, -0.73, -0.11], "Ga140": [2.08, 2.36, -0.08], "Ga110": [-1.75, -0.56, -2.57], "Ga137": [-0.92, 3.03, -0.13], "O162": [2.68, -0.79, 1.61], "Al228": [1.66, 0.05, 2.77], "Ga139": [-2.24, -2.37, 0.01], "Ga142": [0.88, -3.14, -0.07], "Al114": [1.28, -1.28, -2.73], "N98": [0.01, -0.04, -3.31], "Al230": [-1.64, 0.27, 2.92], "O151": [-2.89, -0.14, 1.76], "Al213": [0.18, 2.42, 2.66], "O155": [1.7, 2.89, 1.82], "O152": [-1.16, 3.2, 1.79], "O197": [-1.85, -1.08, 4.01], "O225": [-2.55, 1.57, 3.69], "O212": [-0.13, 2.17, 4.38], "Al279": [2.6, 4.3, 2.57], "Al214": [1.45, -4.83, 2.85], "Al231": [1.43, 1.81, 5.35], "Al252": [-1.98, 2.59, 5.15], "O238": [1.36, 5.04, 3.81], "Al283": [1.44, 4.97, 5.54]}}, "change of HSE06's formation energy in a cell of twice the area, eV": 0.14, "higher_forms_without_the_electronic_search": {"r²SCAN": [{"eV_higher": 0.35, "net_spin_moment_mu_B": 1, "new_bonds_angstrom": {"N122–Al213": 1.93, "O158–Al213": 1.73, "Al178–O212": 2.01, "Al214–O238": 1.89}, "broken_bonds_angstrom": {"Al196–O234": 2.6, "O212–Al213": 3.87, "Al213–O238": 3.9}}, {"eV_higher": 0.47, "net_spin_moment_mu_B": 1, "new_bonds_angstrom": {"O158–Al213": 2.0}, "broken_bonds_angstrom": {"Al173–O263": 2.49, "Al196–O234": 2.61}}]}}, {"charge": "−3", "formation_energy_eV": {"HSE06": 14.91, "HISS": 16.5, "r²SCAN": 13.27}, "in_HSE06": {"net_spin_moment_mu_B": 0, "atoms": [{"atom": "O158", "bonds_angstrom": {"Al228": 1.791, "Al230": 1.795, "Al213": 1.827}, "bond_angles_degrees": [102.1, 102.4, 135.4], "iao_charge": -0.89, "iao_charge_in_the_clean_stack": -0.87}, {"atom": "N125", "bonds_angstrom": {"Ga136": 1.837, "Ga110": 1.843, "Ga139": 1.857}, "bond_angles_degrees": [112.2, 112.8, 117.8], "iao_charge": -0.92, "iao_charge_in_the_clean_stack": -0.91}, {"atom": "N122", "bonds_angstrom": {"Ga140": 1.842, "Ga137": 1.844, "Ga107": 1.867}, "bond_angles_degrees": [110.3, 110.4, 113.9], "iao_charge": -0.92, "iao_charge_in_the_clean_stack": -0.91}, {"atom": "N129", "bonds_angstrom": {"Al114": 1.783, "Al147": 1.793, "Ga142": 1.846}, "bond_angles_degrees": [114.7, 115.8, 117.0], "iao_charge": -1.08, "iao_charge_in_the_clean_stack": -1.02}, {"atom": "O212", "bonds_angstrom": {"Al213": 1.779, "Al231": 1.871, "Al252": 2.029}, "bond_angles_degrees": [112.6, 119.3, 127.4], "iao_charge": -0.88, "iao_charge_in_the_clean_stack": -0.87}, {"atom": "Al230", "bonds_angstrom": {"O197": 1.751, "O151": 1.755, "O225": 1.769, "O158": 1.795}, "bond_angles_degrees": [94.5, 98.8, 103.2, 117.3, 118.1, 120.8], "iao_charge": 1.35, "iao_charge_in_the_clean_stack": 1.3}, {"atom": "Al213", "bonds_angstrom": {"O152": 1.769, "O212": 1.779, "O155": 1.789, "O158": 1.827}, "bond_angles_degrees": [90.9, 104.1, 107.1, 108.1, 113.6, 128.9], "iao_charge": 1.32, "iao_charge_in_the_clean_stack": 1.33}, {"atom": "O238", "bonds_angstrom": {"Al283": 1.733, "Al279": 1.9, "Al214": 1.913}, "bond_angles_degrees": [96.8, 123.6, 127.1], "iao_charge": -0.9, "iao_charge_in_the_clean_stack": -0.88}], "distances_across_the_defect_angstrom": {"O158–N122": 3.29, "N125–N122": 3.45, "N125–N129": 3.48, "N122–N129": 3.52, "O158–N125": 3.87, "O158–N129": 4.08}, "new_bonds_angstrom": {"O158–Al213": 1.83, "O212–Al252": 2.03, "Al214–O238": 1.91}, "broken_bonds_angstrom": {"O212–Al230": 2.84, "Al213–O238": 3.11, "O239–Al252": 2.61}, "largest_move_of_a_host_atom_angstrom": {"within 5 Å": 0.84, "beyond": 0.69}, "localised_orbitals": [{"eV": 1.34, "spin": "both", "filling": 1.0, "share_on_the_near_atoms": 0.75, "largest_shares": {"N122": 0.3, "N129": 0.17, "N125": 0.16}}, {"eV": 1.88, "spin": "both", "filling": 1.0, "share_on_the_near_atoms": 0.81, "largest_shares": {"N122": 0.31, "N125": 0.28, "N129": 0.11}}, {"eV": 2.06, "spin": "both", "filling": 1.0, "share_on_the_near_atoms": 0.8, "largest_shares": {"N129": 0.41, "N125": 0.24}}], "included_correction_for_periodic_images_eV": 0.92, "near_atoms_angstrom": {"N122": [0.39, 1.88, -0.68], "N125": [-1.93, -0.68, -0.73], "N129": [1.47, -1.46, -0.86], "O158": [0.03, 0.62, 2.34], "Al147": [2.97, -0.78, -0.15], "Ga107": [0.38, 1.72, -2.54], "Ga136": [-3.06, 0.59, -0.05], "Ga140": [2.07, 2.34, -0.09], "Ga110": [-1.74, -0.56, -2.56], "Ga137": [-0.94, 3.04, -0.14], "Ga142": [0.92, -3.06, -0.11], "Al114": [1.29, -1.29, -2.62], "Al228": [1.68, 0.04, 2.75], "Ga139": [-2.23, -2.36, 0.0], "O162": [2.72, -0.8, 1.62], "N98": [0.01, -0.04, -3.31], "Al230": [-1.63, 0.27, 2.91], "O151": [-2.9, -0.14, 1.77], "Al213": [0.18, 2.42, 2.65], "O155": [1.7, 2.88, 1.83], "O152": [-1.16, 3.2, 1.8], "O197": [-1.83, -1.07, 4.02], "O225": [-2.54, 1.57, 3.68], "O212": [-0.13, 2.17, 4.38], "Al279": [2.6, 4.3, 2.57], "Al214": [1.45, -4.82, 2.84], "Al231": [1.44, 1.8, 5.34], "Al252": [-1.96, 2.59, 5.13], "O238": [1.37, 5.04, 3.81], "Al283": [1.45, 4.96, 5.54]}}, "change of HSE06's formation energy in a cell of twice the area, eV": 0.03, "higher_forms_without_the_electronic_search": {"HSE06": [{"eV_higher": 0.11, "net_spin_moment_mu_B": 0, "new_bonds_angstrom": {"N122–Al213": 1.91, "O158–Al213": 1.74, "Al192–O263": 1.88, "O212–Al252": 1.9, "Al214–O238": 1.91}, "broken_bonds_angstrom": {"Al196–O234": 2.8, "O212–Al213": 3.6, "Al213–O238": 3.98, "Al252–O263": 2.72}}], "r²SCAN": [{"eV_higher": 0.16, "net_spin_moment_mu_B": 0, "new_bonds_angstrom": {"N122–Al213": 1.91, "O158–Al213": 1.74, "Al192–O263": 2.07, "Al196–O225": 2.1, "O212–Al252": 1.92, "Al214–O238": 1.89}, "broken_bonds_angstrom": {"Al196–O234": 2.91, "O212–Al213": 3.57, "Al213–O238": 4.0}}, {"eV_higher": 0.54, "net_spin_moment_mu_B": 0, "new_bonds_angstrom": {"O158–Al213": 1.98, "Al173–O243": 2.27}, "broken_bonds_angstrom": {"Al173–O263": 2.49, "Al196–O234": 2.64}}, {"eV_higher": 1.05, "net_spin_moment_mu_B": 0, "new_bonds_angstrom": {"Al114–N122": 1.95, "Al114–N125": 1.91, "O158–Al213": 1.84, "O212–Al252": 2.03, "Al214–O238": 1.92}, "broken_bonds_angstrom": {"N97–Al114": 3.84, "N102–Al114": 3.87, "O212–Al230": 2.79, "Al213–O238": 3.06, "O239–Al252": 2.61}}, {"eV_higher": 1.49, "net_spin_moment_mu_B": 0, "new_bonds_angstrom": {"Al114–N122": 1.92, "Al114–N125": 1.91, "O158–Al213": 2.02}, "broken_bonds_angstrom": {"N97–Al114": 3.89, "N102–Al114": 3.91, "Al173–O263": 2.47, "Al196–O234": 2.62}}]}}], "agreement_of_the_functionals": {"formation_energies_of_one_sign": "8 of 8"}, "run_times": ["r²SCAN relaxation in our DFT code, 71 runs (284 to 285 atoms): 55 to 2,502 s each on 16 vCPUs (AMD EPYC, AMD EPYC 9755, Intel Xeon, Intel Xeon 6975P-C).", "search of the defect's forms with the learned potential PET-MAD, 2 runs (284 atoms): 705 to 818 s each on 16 vCPUs (AMD EPYC, Intel Xeon).", "r²SCAN single point with a search for lower states in our DFT code, 9 runs (284 to 285 atoms): 111 to 1,478 s each on 16 vCPUs (AMD EPYC, Intel Xeon).", "r²SCAN rough single points on the proposed forms in our DFT code, 8 runs (284 atoms): 115 to 220 s each on 16 vCPUs (AMD EPYC, AMD EPYC 9755, Intel Xeon).", "relaxations with a learned potential, and not DFT, 16 runs (284 atoms): 9 to 29 s each on one shared H100.", "r²SCAN relaxation in our DFT code, 2 runs (284 to 285 atoms): 15 to 16 s each on one H100.", "r²SCAN single point with a search for lower states in our DFT code, 3 runs (284 atoms): 15 to 16 s each on one H100.", "HSE06 relaxation in our DFT code (285 atoms): 322 s on 16 vCPUs (AMD EPYC).", "HSE06 single point with a search for lower states in our DFT code (285 atoms): 36 s on one H200.", "HSE06 relaxation in our DFT code, 20 runs (284 to 569 atoms): 16 to 106 s each on one H100.", "HSE06 single point with a search for lower states in our DFT code, 20 runs (284 atoms): 36 to 142 s each on one H100.", "HISS single point with a search for lower states in our DFT code, 8 runs (284 atoms): 50 to 107 s each on one H100.", "HISS single point with a search for lower states in our DFT code (285 atoms): 59 s on one H200.", "TASK single point with a search for lower states in our DFT code, 8 runs (284 atoms): 13 to 29 s each on one H100.", "TASK single point with a search for lower states in our DFT code (285 atoms): 141 s on 16 vCPUs (AMD EPYC).", "HSE06 relaxation in our DFT code (570 atoms): 31 s on one H200."]}